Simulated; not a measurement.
{"subject": "Segregation of P to the coincidence interface of Cu(111) with Al-terminated wurtzite AlN(0001)", "series": ["Guests at the coincidence interface of Cu(111) with Al-terminated wurtzite AlN(0001), in which the guest changes", "P at the interfaces of Cu (fcc), in which the other material or the faces that meet changes"], "method": "Plane-wave PAW r²SCAN, at a cutoff of 510 eV, with no spin–orbit coupling, zero-point energy or entropy. The periodic cell has 163 sites and one guest for every 0.72 nm² of the interface, 9.1 Å from its images. Its size is fixed, and its second interface, whose atoms are held, is 14.5 Å away across the Cu. The learned potential PET-MAD proposed forms at the interface from 68 starts. r²SCAN relaxed 8 of those forms, mostly the likeliest to be lowest. The perfect crystal, in a cell of 108 sites, was searched likewise. The starts had the guest both on sites and in holes, and an atom that it replaces goes to the perfect crystal. A guest beside a vacancy wasn't tried, and a large one may lie lower there. Nor was it tried on the sites of the AlN or inside that, where it may lie lower. Relaxations ran to 0.015 eV/Å, looser than the program's default, on 6 k-points with a Gaussian smearing of 0.25 eV. Each energy is a single point on 34 k-points, at a smearing of 0.15 eV, with a search for lower electronic states, extrapolated to no smearing. In those the program solves a few k-points and interpolates to the rest, which isn't its default, and the search's trials take a coarser mesh. The other cells' meshes are about as dense. The other methods are such single points on r²SCAN's lowest structures, scaled to their own volume of Cu: PBEsol (480 eV, lengths × 0.9964) and RPBE (480 eV, lengths × 1.0269). Neighbours are an element's atoms up to 1.25 times as far as its nearest. A segregation energy is a form's energy less that of the guest's lowest form in the perfect crystal, so a negative one means that the interface binds it. Whether the guest would dissolve or precipitate isn't tested.", "known_errors": "In our tests on 6 cases at interfaces, twice the area moved the lowest segregation energy by 0.04 eV on average (8% of the mean size, and at most 0.11 eV), and the change in the work of separation by 0.07 eV on average (8% of the mean size, and at most 0.18 eV). Harder searches on other potentials found a form over 0.05 eV lower, in the bulk or at the interface, in none of 20 random cases, and on the faces in 4 of 20. None of those tests had a compound wire or SiO2. ", "lab_check": "Too few measurements could be compared to pass or fail our segregation energies at interfaces. Against the only one, a loosely measured enthalpy at Al's interface with Al₂O₃, r²SCAN bound the guest too weakly, by 57% of the measured size.", "clean_interface": {"method": "r²SCAN", "surface_cells_of_wire_and_partner": [13, 9], "angle_between_their_shortest_lattice_vectors_deg": 13.9, "wire_strain_percent": 0, "partner_principal_strains_percent": [-2.2, -2.2], "wire_thickness_A": 14.5, "partner_thickness_A": 10.4, "wire_atoms_in_a_full_layer": 13, "wire_atoms_added_at_the_interface": 0, "wires_outer_layers": [{"atoms": 13, "spacing_from_the_partners_first_layer_A": 2.35}], "pairs_across_the_interface": {"Cu-Al": {"shortest_A": 2.49, "within_3.04_A": {"pairs_per_nm2": 26.4, "mean_A": 2.69}}, "Cu-N": {"shortest_A": 2.97}}, "work_of_separation_J_m2": 3.15, "work_of_parting_one_layer_within_the_wire_J_m2": 2.78, "found_by": "learned potentials' searches over translations and the number of the wire's atoms, with the lowest forms relaxed in r²SCAN. The orientation and termination were chosen, and the interface was kept sharp."}, "in_the_perfect_crystal": [{"form": "in place of Cu", "r²SCAN": {"site_without_the_guest": {"neighbours": "12 Cu at a mean 2.53 Å", "Voronoi_volume_A3": 11.4}, "guest_to_neighbours_A": {"Cu": [2.53, 2.53, 2.53, 2.53, 2.53, 2.53, 2.53, 2.53, 2.53, 2.53, 2.53, 2.53]}, "guest_Voronoi_volume_A3": 11.4, "largest_move_of_the_host_A": 0.03, "guest_Bader_charge_e": -0.57}}], "at_the_interface": [{"form": "in place of Cu, 1.3 Å from the plane", "such_places_per_nm2": 1.39, "r²SCAN": {"site_without_the_guest": {"neighbours": "9 Cu at a mean 2.51 Å and 1 Al at a mean 2.49 Å", "Voronoi_volume_A3": 12.3}, "guest_to_neighbours_A": {"Cu": [2.48, 2.48, 2.48, 2.52, 2.52, 2.52, 2.54, 2.55, 2.55], "Al": [2.48]}, "guest_Voronoi_volume_A3": 12.4, "largest_move_of_the_host_A": 0.05, "guest_Bader_charge_e": -0.98, "segregation_energy_eV": -0.89}}, {"form": "in place of Cu, 1.2 Å from the plane", "such_places_per_nm2": 4.17, "r²SCAN": {"site_without_the_guest": {"neighbours": "9 Cu at a mean 2.53 Å, 1 Al at a mean 2.55 Å and 4 N at a mean 3.72 Å", "Voronoi_volume_A3": 12.7}, "guest_off_that_site_A": 0.33, "guest_to_neighbours_A": {"Cu": [2.42, 2.47, 2.51, 2.53, 2.53, 2.53, 2.55, 2.57, 2.58], "Al": [2.5]}, "guest_Voronoi_volume_A3": 12.6, "largest_move_of_the_host_A": 0.32, "guest_Bader_charge_e": -0.96, "segregation_energy_eV": -0.67}}, {"form": "in place of Cu, 1.2 Å from the plane", "such_places_per_nm2": 4.17, "r²SCAN": {"site_without_the_guest": {"neighbours": "9 Cu at a mean 2.53 Å, 1 Al at a mean 2.54 Å and 3 N at a mean 3.60 Å", "Voronoi_volume_A3": 12.6}, "guest_off_that_site_A": 0.39, "guest_to_neighbours_A": {"Cu": [2.4, 2.5, 2.5, 2.5, 2.54, 2.54, 2.54, 2.56, 2.6], "Al": [2.5]}, "guest_Voronoi_volume_A3": 12.5, "largest_move_of_the_host_A": 0.34, "guest_Bader_charge_e": -0.96, "segregation_energy_eV": -0.66}}, {"form": "in place of Cu, 1.1 Å from the plane (the roomiest site)", "such_places_per_nm2": 4.17, "r²SCAN": {"site_without_the_guest": {"neighbours": "9 Cu at a mean 2.55 Å, 3 Al at a mean 2.93 Å and 3 N at a mean 3.48 Å", "Voronoi_volume_A3": 12.8}, "guest_off_that_site_A": 0.35, "guest_to_neighbours_A": {"Cu": [2.43, 2.46, 2.5, 2.51, 2.52, 2.56, 2.57, 2.59, 2.59], "Al": [2.65, 3.21], "N": [3.33, 3.5, 3.91, 4.14]}, "guest_Voronoi_volume_A3": 12.8, "largest_move_of_the_host_A": 0.3, "guest_Bader_charge_e": -0.92, "segregation_energy_eV": -0.34}}, {"form": "in place of Cu, 1.1 Å from the plane", "such_places_per_nm2": 4.17, "r²SCAN": {"site_without_the_guest": {"neighbours": "9 Cu at a mean 2.55 Å, 3 Al at a mean 2.90 Å and 1 N at a mean 2.97 Å", "Voronoi_volume_A3": 12.8}, "guest_off_that_site_A": 0.52, "guest_to_neighbours_A": {"Cu": [2.37, 2.48, 2.48, 2.53, 2.56, 2.56, 2.57, 2.58, 2.62], "Al": [2.6], "N": [3.22, 3.67, 3.95]}, "guest_Voronoi_volume_A3": 12.8, "largest_move_of_the_host_A": 0.45, "guest_Bader_charge_e": -0.92, "segregation_energy_eV": -0.23}}, {"form": "in place of Cu, 3.3 Å from the plane", "such_places_per_nm2": 4.17, "r²SCAN": {"site_without_the_guest": {"neighbours": "12 Cu at a mean 2.53 Å", "Voronoi_volume_A3": 11.5}, "guest_to_neighbours_A": {"Cu": [2.49, 2.49, 2.49, 2.5, 2.5, 2.51, 2.53, 2.53, 2.54, 2.55, 2.65, 2.66]}, "guest_Voronoi_volume_A3": 11.5, "largest_move_of_the_host_A": 0.06, "guest_Bader_charge_e": -0.59, "segregation_energy_eV": -0.06}}, {"form": "in place of Cu, 3.3 Å from the plane (the tightest site)", "such_places_per_nm2": 4.17, "r²SCAN": {"site_without_the_guest": {"neighbours": "12 Cu at a mean 2.52 Å", "Voronoi_volume_A3": 11.4}, "guest_to_neighbours_A": {"Cu": [2.47, 2.48, 2.49, 2.51, 2.51, 2.51, 2.52, 2.55, 2.56, 2.56, 2.57, 2.57]}, "guest_Voronoi_volume_A3": 11.4, "largest_move_of_the_host_A": 0.07, "guest_Bader_charge_e": -0.59, "segregation_energy_eV": -0.04}}], "lowest_form": {"segregation_energy_eV": {"r²SCAN": -0.89, "PBEsol": -0.72, "RPBE": -0.73}, "agreement": "The methods agree on the sign. In r²SCAN, PBEsol and RPBE the interface binds the guest. They span 0.17 eV, or 19% of the largest."}, "cohesion": {"method": "The cell is parted between its two materials by 13 Å of vacuum, with a dipole correction, and relaxed. The change in the work of separation is the guest's energy on the faces less that in its lowest form at the interface (Rice and Wang's measure), so a positive one strengthens it and a negative one embrittles it. This is ideal brittle parting, with no plasticity, and it matters only as far as the guest gathers there. r²SCAN relaxed 6 of the potential's forms on the faces. The two materials stay joined at the cell's second interface.", "lab_check": "This sort missed its lab check, of the sign of a guest's effect on adhesion. With the guest in the lowest form that counted on either face, r²SCAN (in some cases r²SCAN+rVV10) had the right sign in 12 of 13 cases where it lowers a measured adhesion, and in 6 of 11 where it raises one (3 of 11 before we found values on oxides' faces unsound, and stopped counting them). With the guest kept on the wire's face those were 9 of 13 and 9 of 11. Most of the measurements are loose, and a bare face can be far more reactive than a real one.", "doubts": ["Some of these results are doubtful; see the notes after them."], "with_the_guest_on_the_face_of_the_wire": {"form": "in place of Cu, in the outermost plane of the face of Cu", "r²SCAN": {"site_without_the_guest": {"neighbours": "9 Cu at a mean 2.52 Å"}, "guest_to_neighbours_A": {"Cu": [2.5, 2.5, 2.51, 2.51, 2.51, 2.51, 2.52, 2.52, 2.52]}, "largest_move_of_the_host_A": 0.05, "guest_Bader_charge_e": -0.62, "change_in_work_function_eV": -0.09, "segregation_energy_eV": -1.0}, "change_in_work_of_separation_eV_per_guest": {"r²SCAN": -0.11, "PBEsol": -0.16, "RPBE": -0.05}, "at_this_coverage": {"r²SCAN": {"J_m2": -0.02, "percent_of_the_clean_work": -0.8}}, "agreement": "In r²SCAN and PBEsol it lowers the work of this parting, which isn't the easiest. In RPBE the value is within 0.05 eV of zero. They span 0.11 eV, or 69% of the largest."}, "with_the_guest_on_the_face_of_the_other_material": {"form": "added, 1.8 Å beyond the outermost plane of the face of AlN", "r²SCAN": {"guest_to_neighbours_A": {"Al": [2.41, 2.44, 2.44], "N": [2.89]}, "largest_move_of_the_host_A": 0.41, "guest_Bader_charge_e": -2.04, "change_in_work_function_eV": 0.09, "segregation_energy_eV": -2.44}, "change_in_work_of_separation_eV_per_guest": {"r²SCAN": -1.56, "PBEsol": -1.59, "RPBE": -1.81}, "at_this_coverage": {"r²SCAN": {"J_m2": -0.35, "percent_of_the_clean_work": -11.0}}, "agreement": "The methods agree on the sign. In r²SCAN, PBEsol and RPBE it lowers the work of separation of the interface. They span 0.25 eV, or 14% of the largest."}, "notes_on_the_results": {"doubts": ["In r²SCAN, PBEsol and RPBE, on the faces, the cell without the guest is magnetic, and the guest can change its moments.", "The clean Cu parts more easily within itself, so this isn't where the joint would break, and its own atoms may also gain by staying on the other face."]}}, "structure": {"about": "The lowest form at the interface, relaxed in r²SCAN, in Å, from the guest outwards. The interface is normal to z.", "cell": [[8.849, 2.19, 0.0], [-6.321, 6.569, 0.0], [0.0, 0.0, 24.834]], "atoms": "P 0.00 0.00 0.00; Cu 1.26 0.72 -2.01; Al 0.00 0.01 2.48; Cu -1.26 0.73 -2.01; Cu -0.01 -1.46 -2.01; Cu 1.27 2.17 0.04; Cu -2.52 0.02 0.03; Cu 1.24 -2.20 0.04; Cu 2.54 -0.03 0.05; Cu -1.25 2.22 0.04; Cu -1.30 -2.20 0.05; N -1.26 -1.22 3.06; N 1.70 -0.47 3.06; N -0.43 1.71 3.06; Cu 2.55 -1.49 -2.02; Cu 0.01 2.95 -2.02; Cu -2.57 -1.47 -2.02; Al 2.13 -2.18 2.43; Al -2.96 -0.74 2.43; Al 0.84 2.94 2.43; Al -0.83 -2.94 2.43; Al -2.13 2.21 2.43; Al 2.98 0.76 2.43; Cu 1.26 -0.73 -4.07; Cu 0.00 1.46 -4.07; Cu -1.27 -0.73 -4.07; Cu 3.79 0.73 -2.00; Cu -2.54 2.91 -2.00; Cu -1.27 -3.65 -2.00; Cu 2.54 2.92 -2.01; Cu 1.25 -3.66 -2.01; Cu -3.80 0.74 -2.01; Cu 3.78 -2.20 0.17; Cu -3.80 2.20 0.12; N 0.86 -3.40 3.08; N -3.37 0.97 3.08; N 2.53 2.45 3.08; Cu 2.52 1.45 -4.06; Cu -0.01 -2.91 -4.06; Cu -2.52 1.46 -4.06; Cu -5.04 -0.01 0.12; Cu 5.05 0.01 0.17; Al -1.26 -1.22 4.98; Al 1.70 -0.48 4.98; Al -0.42 1.72 4.98; N 3.80 -2.66 3.10; N 0.00 0.01 5.58; N 4.64 0.25 3.10; Cu 3.80 -0.73 -4.05; Cu -1.27 3.65 -4.05; Cu -2.54 -2.93 -4.05; Cu 5.05 -1.46 -1.94; Cu 1.27 3.65 -4.07; Cu 2.52 -2.93 -4.07; Cu -3.80 -0.73 -4.07; Al -5.05 1.47 2.41; Al 5.06 -1.45 2.43; Al 0.85 -3.40 4.98; Al -3.37 0.98 4.98; Al 2.53 2.44 4.98; Cu 0.00 0.00 -6.14; N -2.95 -0.72 5.60; N -0.84 -2.92 5.60; N 2.11 -2.18 5.60; N -2.11 2.20 5.60; N 0.85 2.93 5.60; N 2.96 0.74 5.60; Cu 2.53 0.00 -6.13; Cu -1.27 -2.18 -6.13; Cu 1.26 -2.19 -6.14; Cu -1.26 2.19 -6.13; Cu -2.53 0.01 -6.14; Cu 1.27 2.19 -6.14; Cu -5.06 1.46 -4.08; Cu -6.34 2.17 0.12; Cu 6.33 -2.19 0.17; Al 3.79 -2.67 4.99; Al 4.64 0.25 4.99; Al 0.00 0.01 7.49; Cu 3.79 -2.19 -6.12; Cu -3.79 2.19 -6.13; N 6.74 -1.94 3.10; N -5.05 1.47 5.60; N 5.06 -1.45 5.61; Cu 5.06 0.00 -6.12; Cu -5.06 0.00 -6.13; Al -0.84 -2.91 7.50; Al -2.95 -0.72 7.50; Al 2.11 -2.18 7.50; Al -2.11 2.20 7.50; Al 2.96 0.74 7.50; Al 0.85 2.93 7.50; N -1.26 -1.21 8.09; N 1.69 -0.48 8.09; N -0.42 1.72 8.09; Cu 0.00 -1.45 -8.21; Cu 1.26 0.73 -8.21; Cu -1.26 0.73 -8.21; Al 6.74 -1.94 4.99; Cu -2.53 -1.45 -8.19; Cu 2.52 -1.46 -8.19; Cu 0.01 2.92 -8.19; N 0.84 -3.40 8.12; N -3.37 0.99 8.12; N 2.54 2.44 8.12; Cu -1.25 -3.64 -8.19; Cu 3.79 0.74 -8.19; Cu -2.53 2.91 -8.19; Cu 1.27 -3.65 -8.19; Cu -3.79 0.73 -8.19; Cu 2.53 2.93 -8.19; Cu 6.32 -2.19 -6.12; Cu -6.32 2.20 -6.13; Al -5.05 1.47 7.50; Al 5.06 -1.45 7.50; N 3.80 -2.66 8.12; N 4.64 0.25 8.12; Cu 5.06 -1.46 -8.18; Al -1.26 -1.20 10.00; Al 1.69 -0.48 10.00; Al -0.42 1.71 10.00; Cu -1.25 -0.74 -10.31; Cu 1.28 -0.70 -10.31; Cu -0.02 1.47 -10.31; N 0.00 0.01 10.53; Al 0.84 -3.40 10.02; Al -3.37 0.98 10.02; Al 2.53 2.44 10.02; Cu 0.05 -2.90 -10.28; Cu -2.54 1.42 -10.28; Cu 2.50 1.51 -10.28; N 6.74 -1.94 8.12; Cu -2.50 -2.91 -10.22; Cu 3.78 -0.70 -10.22; Cu -1.27 3.64 -10.22; Cu -3.81 -0.73 -10.26; Cu 2.55 -2.92 -10.26; Cu 1.27 3.68 -10.26; N -2.95 -0.72 10.61; N 2.11 -2.18 10.61; N -0.84 -2.91 10.61; N 0.85 2.93 10.61; N -2.10 2.20 10.61; N 2.95 0.73 10.61; Al 3.80 -2.67 10.02; Al 4.64 0.25 10.02; Cu -5.05 1.47 -10.26; N -5.05 1.47 10.69; N 5.06 -1.45 10.71; Al 6.74 -1.93 10.02; Cu 0.00 0.01 -12.34; Cu -1.16 -2.31 -12.32; Cu 2.60 0.16 -12.32; Cu -1.42 2.18 -12.32; Cu 1.40 -2.12 -12.34; Cu -2.54 -0.13 -12.34; Cu 1.15 2.29 -12.34; Cu 3.81 -2.10 -12.25; Cu -3.83 2.19 -12.33; Cu 5.12 -0.04 -12.25; Cu -5.04 0.05 -12.33; Cu 6.25 -2.20 -12.25; Cu -6.29 2.17 -12.33"}, "run_times": ["relaxations with the learned potential PET-MAD, which propose the guest's sites, 3 runs (108 to 163 atoms): 177 to 569 s each on 16 vCPUs (AMD EPYC, Intel Xeon).", "r²SCAN relaxation, 15 runs (108 to 164 atoms): 95 to 841 s each on 8 vCPUs (AMD EPYC, Intel Xeon).", "r²SCAN single point, with a search for lower electronic states, in the DFT code (108 atoms): 36 s on one H200.", "r²SCAN single point, with a search for lower electronic states, in the DFT code, 9 runs (108 to 163 atoms): 799 to 2,045 s each on 16 vCPUs (AMD EPYC 9755, Intel Xeon).", "PBEsol stresses of the perfect crystal, for its lattice, in the DFT code (1 atoms): 4 s on 16 vCPUs (AMD EPYC).", "PBEsol single point, with a search for lower electronic states, in the DFT code, 3 runs (108 to 163 atoms): 512 to 1,280 s each on 16 vCPUs (AMD EPYC, Intel Xeon).", "PBEsol single point, with a search for lower electronic states, in the DFT code (108 atoms): 22 s on one H200.", "RPBE stresses of the perfect crystal, for its lattice, in the DFT code (1 atoms): 5 s on 16 vCPUs (AMD EPYC).", "RPBE single point, with a search for lower electronic states, in the DFT code, 3 runs (108 to 163 atoms): 506 to 854 s each on 16 vCPUs (AMD EPYC, Intel Xeon).", "RPBE single point, with a search for lower electronic states, in the DFT code, 5 runs (108 to 164 atoms): 30 to 86 s each on one H100.", "r²SCAN relaxation, 6 runs (163 to 164 atoms): 31 to 50 s each on one H100.", "r²SCAN relaxation, 5 runs (163 to 164 atoms): 580 to 2,913 s each on 16 vCPUs (AMD EPYC, Intel Xeon).", "r²SCAN single point, with a search for lower electronic states, in the DFT code, 5 runs (163 to 164 atoms): 83 to 107 s each on one H100.", "PBEsol single point, with a search for lower electronic states, in the DFT code, 4 runs (163 to 164 atoms): 43 to 79 s each on one H100."]}